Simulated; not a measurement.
{"formula": "FeCmTeO6", "space_group": "P-31c", "property": "band gap", "method": {"name": "HSE06, without phonons or spin–orbit coupling, but for the values that name the coupling", "program": "dft", "known_error": "We have no test on such magnets, and in our tests on four magnetic dioxides of actinides HSE06 missed the measured gap by 0.3 eV on average."}, "notes": ["The least direct gap is taken within one spin.", "Excitations within a partly filled d shell can absorb light far below this gap.", "That is with the moments along c, and is only an estimate, since a magnet's band edges may be other states in the two methods.", "The remaining notes are on the crystal's structure and ground state.", "Nearly all the compounds of Cm from which the hull is built are copies of like elements' compounds, so a missing competing phase is likelier than usual.", "r²SCAN+U can choose the wrong magnetic order, or give one to a crystal that really has none."], "values": {"band_gap_eV": 3.58, "gap_type": "between opposite spins", "valence_top_at": "Γ", "conduction_bottom_at": "Γ", "least_direct_gap_eV": 3.71, "least_direct_gap_at": "Γ", "band_gap_with_spin_orbit_eV": 3.19, "sizes_of_the_largest_moments_within_atomic_spheres_μB": {"Cm": 6.48, "Fe": 4.06}}, "structure": {"cell": {"a": 5.2, "c": 10.047}, "sites": [["Fe", "2c", "1/3", "2/3", 0.25], ["Cm", "2b", 0, 0, 0], ["Te", "2d", "2/3", "1/3", 0.25], ["O", "12i", 0.0144, 0.3741, 0.6422]], "relaxed_in": "r²SCAN+U (U = 2.5 eV on Fe)", "starting_structure": "a guess, made by putting other elements into another crystal's structure, with its cell estimated from like compounds, by learned potentials and a fit to DFT's volumes"}, "ground_state": {"method": "r²SCAN+U", "program": "dft", "energy_above_hull_meV_per_atom": 0, "band_gap_eV": 2.36, "band_gap_with_spin_orbit_eV": 1.97, "magnetic_order": "ferrimagnetic"}, "notes_on_the_results": {"notes": ["The valence top is in the minority spin, and the conduction bottom in the other.", "The gap with spin–orbit coupling is HSE06's, less the 0.39 eV that the coupling takes from the gap in r²SCAN+U on this structure."]}, "run_times": {"this_property": ["HSE06 single point with band energies (18 atoms, 32 k-points, bands at 1 k-point, spin-polarised): 2.0 min on 16 vCPUs (Intel Xeon)."]}}